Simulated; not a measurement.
{"formula": "CdZnTe2", "space_group": "P-4m2", "property": "point defect", "of": {"defect": "interstitial Cd"}, "method": {"name": "r²SCAN+rVV10 supercell at one k-point, searched from several starting structures in PBEsol, corrected for its size, and set against HSE06's band edges", "program": "VASP 6.6.1, with our DFT code for the band edges and the permittivity, and pydefect 0.10.1 for the correction", "known_error": "This sort of defect wasn't checked systematically, but donors' levels deeper than 0.1 eV were 0.4 eV from measured ones on average, and anion vacancies' 0.6 eV; formation energies were 0.5 eV off for Schottky and Frenkel pairs, nearly all in halides, and a like calculation of neutral oxygen vacancies was 0.8 eV off."}, "notes": ["Charges from +2 to 0 were calculated, in a supercell of 48 atoms whose images lie 11.8 Å apart. There, at one mean-value k-point, away from Γ, VASP relaxed six defect structures with PBEsol, and then, with r²SCAN+rVV10, the best at each charge that the defect held. A relaxation stops, often at its first step in the second functional, once it is predicted to gain under 4 meV more in the first or 8 meV in the second, and that gain is counted. One that runs out of steps may have up to 50 meV left. The size correction (after Kumagai and Oba) uses a static permittivity of 10.4 to 10.6 by axis.", "The remaining notes are on the crystal's structure and ground state.", "The gap in r²SCAN+rVV10 is typically 20 to 30% too narrow, by our tests.", "With spin–orbit coupling a gap in r²SCAN+rVV10 is usually too narrow, so it needn't be nearer the real one than the gap without."], "caution": "Some of these results are doubtful; see the notes after them.", "structure": {"cell": {"a": 4.436, "c": 6.346}, "sites": [["Cd", "1a", 0, 0, 0], ["Zn", "1c", 0.5, 0.5, 0.5], ["Te", "2g", 0, 0.5, 0.2705]], "relaxed_in": "r²SCAN+rVV10", "starting_structure": "an ordered model of a disordered alloy, made by putting other elements into a structure from the Materials Project or the Crystallography Open Database and relaxing it with the learned potential PET-OMat"}, "values": {"host_band_gap_eV": 1.82, "stable_charges": [2, 1, 0], "further_charges_may_be_stable": true, "transition_levels": [{"charges": "+2/+1", "above_valence_band_eV": 1.11, "below_conduction_band_eV": 0.71}, {"charges": "+1/0", "above_valence_band_eV": 1.34, "below_conduction_band_eV": 0.48}], "formation_energy_with_fermi_level_at_valence_band_top_eV": {"+2": -0.07, "+1": 1.05, "0": 2.38}, "formation_energy_with_fermi_level_in_mid_gap_eV": 1.75, "growth_for_these_energies": {"favours_the_defect": "most", "chemical_potentials_from_elements_at_0_K_eV": {"Cd": 0.0}, "in_equilibrium_with": ["the phases into which the crystal would decompose, in its place", "elemental Cd"]}, "opposite_growth": {"chemical_potentials_from_elements_at_0_K_eV": {"Cd": -1.03}, "in_equilibrium_with": ["the phases into which the crystal would decompose, in its place", "elemental Te", "solid ZnTe from the Materials Project"], "adds_to_formation_energy_eV": 1.03}, "unpaired_electrons": {"+2": 0, "+1": 1, "0": 0}, "capture_of_a_carrier": {"charge_before": 1, "captures": "hole", "zero_phonon_line_eV": 1.11, "relaxation_energy_eV": 0.31, "mean_phonon_energy_meV": 17, "huang_rhys_factor": 18.5, "classical_barrier_to_nonradiative_capture_eV": 0.52, "emission_peak_if_radiative_eV": 0.8, "emission_width_at_300_K_eV": 0.3}}, "ground_state": {"method": "r²SCAN+rVV10", "program": "our DFT code", "energy_above_hull_meV_per_atom": 12, "magnetic_order": "none"}, "notes_on_the_results": {"notes": ["Aligned by the mean electrostatic potential, HSE06's valence-band top lies 0.24 eV below r²SCAN+rVV10's, and its conduction-band bottom 0.21 eV above r²SCAN+rVV10's, whose gap is 1.37 eV with the supercell's settings. These values leave out spin–orbit coupling, which narrows the ground state's gap by 0.27 eV. Unless it is said below, a deep level stays put while those edges move, so its depth changes by that edge's shift.", "At a charge of +2, it has 4 Te at 2.86 Å, 4 Cd at 3.25 Å and 2 Zn at 3.28 Å. At a charge of +1, with one unpaired electron and 33% of the atoms' spin on one Cd, it has 4 Te at 2.95 Å, 4 Cd at 3.18 Å and 2 Zn at 3.21 Å. At a charge of 0, it has 4 Te at 3.05 Å, 4 Cd at 3.08 to 3.11 Å and 2 Zn at 3.10 to 3.15 Å.", "These energies put the crystal 12 meV per atom above its competing phases of other formulas, which is within the functional's error, so it is taken as level with them, which narrows the chemical potentials' range or fixes them.", "At a charge of +1 the defect can capture a hole from the valence-band top, which frees 1.11 eV. The atoms then move, by 3.4 amu^½ Å in mass-weighted distance, and give 0.31 eV to phonons, so the emission peaks at 0.80 eV. Of that relaxation, 0.09 eV is the correction for the cell's size, mostly for the ions' polarisation beyond it. The motion and its forces are only those within the cell. By the forces that set off that motion, the phonons' mean energy is 17 meV, and so the Huang–Rhys factor is 19. That makes the band 0.17 eV wide at half its height in the cold, and 0.30 eV at 300 K. The two states' parabolas cross 0.52 eV up, which is the classical barrier to capture without light. Any error in HSE06's gap passes into these energies. Stiff modes rule the phonons' mean energy, so the Huang–Rhys factor is a lower bound. In our tests in GaN, this method's emission peaks were 0.15 to 0.9 eV too low.", "No run was made at a negative charge, since the search stops where PBEsol shows no level of the defect's own for more electrons, so such a state isn't ruled out.", "With the Fermi level less than 0.03 eV above the valence-band top its energy is below zero, so it would form until it had pushed the Fermi level back.", "The charge +1 is stable by only 0.11 eV, which is within this method's error, so it may not be stable at all. Each charge's spin was chosen in PBEsol, at a k-point that splits degenerate levels, so a higher one may be the true one. Only its likeliest places were calculated, so a lower one may have been missed. Only the nearest neighbours are listed, so longer bonds may be left out.", "The remaining notes are on the crystal's structure and ground state.", "Another structure of this formula, one from the Materials Project in space group I-42d, lies 8 meV per atom below the crystal."]}, "run_times": {"this_property": ["Our DFT code, r²SCAN single point, 2 runs (4 atoms): 5 s (72 k-points) and 7 s (294 k-points) on 4 vCPUs (AMD EPYC).", "Our DFT code, r²SCAN single point with band energies, 3 runs (4 atoms): from 4 s (72 k-points, bands at 13 k-points) to 10 s (72 k-points, bands at 66 k-points) on 4 vCPUs (AMD EPYC), summing to 18 s.", "Our DFT code, HSE06 single point with band energies (4 atoms, 108 k-points, bands at 2 k-points): 22 s on 16 vCPUs (Intel Xeon).", "Our DFT code, r²SCAN DFPT Γ-point phonons, permittivity and Born charges with their ground state (4 atoms, 245 k-points, 700-point k-mesh for the density and further k-points of its own for the field's response): 1.8 min on 4 vCPUs (Intel Xeon Platinum 8375C).", "pydefect, finite-size charge corrections, 8 runs: 1 to 2 s each on 4 vCPUs, summing to 12 s.", "Its runs, timed or not, include those on the perfect crystal, and any on an element, but not those behind its hull of competing phases."]}}